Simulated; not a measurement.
{"formula": "HfTiO4", "space_group": "I4_1/a", "property": "point defect", "of": {"defect": "Al on Hf's site"}, "method": {"name": "r²SCAN supercell at one k-point, searched from several starting structures in PBEsol, relaxed in VASP, given its energies by single points in our DFT code, corrected for its size, and set against HSE06's band edges", "program": "VASP 6.6.1 for the supercells' structures, with our DFT code for their energies, our DFT code for the band edges and the permittivity, and pydefect 0.10.1 for the correction", "known_error": "Twenty-four acceptors' levels were 0.26 eV from measured ones on average, and mostly too deep, and localised holes were up to 0.8 eV too deep; formation energies were 0.5 eV off for Schottky and Frenkel pairs, nearly all in halides, and a like calculation of neutral oxygen vacancies was 0.8 eV off. All those tests but the oxygen vacancies' had VASP's energies for the supercells, and not our DFT code's. The cells weren't relaxed again in our DFT code, which would usually change the energies only slightly. A capture's relaxation and emission peak are more sensitive to that."}, "notes": ["Charges from +1 to −1 were calculated, in a supercell of 96 atoms whose images lie 9.9 Å apart. There, at one mean-value k-point, away from Γ, VASP relaxed ten defect structures with PBEsol, and then, with r²SCAN, the best at each charge that the defect held. A relaxation stops, often at its first step in the second functional, once it is predicted to gain under 4 meV more in the first or 8 meV in the second, and that gain is counted. One that runs out of steps may have up to 50 meV left. The size correction (after Kumagai and Oba) uses a static permittivity of 16 to 34 by axis.", "The remaining notes are on the crystal's structure and ground state.", "In a wide-gap oxide of Ti, V, Nb, Ta, Mo or W, the gap in r²SCAN is typically 0 to 15% below the measured edge of absorption, by our tests."], "caution": "Some of these results are doubtful; see the notes after them.", "values": {"host_band_gap_eV": 4.97, "stable_charges": [1, 0, -1], "transition_levels": [{"charges": "+1/0", "above_valence_band_eV": null, "below_conduction_band_eV": null}, {"charges": "0/-1", "above_valence_band_eV": 0.83, "below_conduction_band_eV": 4.14, "kind": "hole localised at the defect"}], "formation_energy_with_fermi_level_at_valence_band_top_eV": {"+1": null, "0": 2.63, "-1": 3.46}, "formation_energy_with_fermi_level_in_mid_gap_eV": 0.98, "growth_for_these_energies": {"favours_the_defect": "most", "chemical_potentials_from_elements_at_0_K_eV": {"Al": -6.62, "Hf": -9.21}, "in_equilibrium_with": ["the phases into which the crystal would decompose, in its place", "O₂ gas at 1000 K and 1 bar", "solid HfO₂ from the Materials Project", "solid Al₂O₃ from the Materials Project"]}, "unpaired_electrons": {"+1": null, "0": 1, "-1": 0}, "capture_of_a_carrier": {"charge_before": 0, "captures": "electron", "zero_phonon_line_eV": 4.14, "relaxation_energy_eV": 1.17, "mean_phonon_energy_meV": 58, "huang_rhys_factor": null, "classical_barrier_to_nonradiative_capture_eV": 1.88, "emission_peak_if_radiative_eV": 2.97, "emission_width_at_300_K_eV": 0.68}}, "structure": {"origin_choice": 2, "cell": {"a": 4.944, "c": 10.421}, "sites": [["Hf", "4a", 0, 0.25, 0.125], ["Ti", "4b", 0, 0.25, 0.625], ["O", "16f", 0.1862, 0.0172, 0.2885]], "relaxed_in": "r²SCAN", "starting_structure": "a calculated one from the Alexandria database"}, "ground_state": {"method": "r²SCAN", "program": "our DFT code", "energy_above_hull_meV_per_atom": 19, "magnetic_order": "none"}, "notes_on_the_results": {"notes": ["Aligned by the mean electrostatic potential, HSE06's valence-band top lies 0.67 eV below r²SCAN's, and its conduction-band bottom 0.64 eV above r²SCAN's, whose gap is 3.66 eV with the supercell's settings. These values leave out spin–orbit coupling, which hardly changes the ground state's gap. Unless it is said below, a deep level stays put while those edges move, so its depth changes by that edge's shift.", "The formation energies and levels are from single points in our DFT code with r²SCAN, at the same k-point, on the structures that VASP relaxed: the perfect cell's and the defect's at charges of +1 and −1, and also as the trapped hole distorts it. The elements' energies are our DFT code's too, as the chemical potentials are. The structures, the spins, the orbitals that decide which states count and the relaxation that follows a capture are VASP's. So are r²SCAN's own gap and band edges above, and the energy by which the perfect crystal traps a carrier, which therefore compares only roughly with the energies here.", "At the level (0/−1) the hole is localised on a single O (one with 1 Al, 1 Hf and 1 Ti neighbours). Its energy is taken from the orbital that it empties, in the distorted cell with that orbital filled, since r²SCAN would spread it out, and moves with the valence-band top from r²SCAN to HSE06.", "At a charge of −1, it has 6 O at 1.95 to 1.98 Å, where Hf had 8 O at 2.13 to 2.25 Å (of which 2 O are now 3.01 Å away), and lies 0.4 Å off the site. At a charge of +1, it has 6 O at 1.88 to 1.99 Å, where Hf had 8 O at 2.13 to 2.25 Å (of which 2 O are now 2.74 to 3.05 Å away), and lies 0.5 Å off the site, and one O atom has moved 1.3 Å off its site, and two O have formed a bond of 1.50 Å. At a charge of 0 the defect has the localised hole. 70% of its orbital is on one O, with 7% on another O nearby. The first O's bond to Ti, of 1.89 Å, lengthens by 0.17 Å, its bond to Al, of 1.95 Å, hardly changes, and its bond to Hf, of 2.33 Å, lengthens by 0.25 Å. Farther out, one O at 2.89 Å moves most, by 0.37 Å.", "These energies put the crystal 19 meV per atom above its competing phases of other formulas, which is within the functional's error, so it is taken as level with them, which narrows the chemical potentials' range or fixes them.", "At a charge of 0 the defect can capture an electron from the conduction-band bottom, which frees 4.14 eV. The atoms then move, by 5.8 amu^½ Å in mass-weighted distance, and give 1.17 eV to phonons, so the emission peaks at 2.97 eV. Of that relaxation, 0.31 eV is the correction for the cell's size, mostly for the ions' polarisation beyond it. The motion and its forces are only those within the cell. By the forces that set off that motion, the phonons' mean energy is 58 meV, and so the Huang–Rhys factor is 20. That makes the band 0.61 eV wide at half its height in the cold, and 0.68 eV at 300 K. The two states' parabolas cross 1.9 eV up, which is the classical barrier to capture without light. Any error in HSE06's gap passes into these energies. Stiff modes rule the phonons' mean energy, and far softer ones the atoms' motion, so that Huang–Rhys factor can't be trusted. The electron is taken from its band's edge, though by this method it first traps itself in this crystal, by 0.65 eV, which would lower the zero-phonon line by as much. In our tests in GaN, this method's emission peaks were 0.15 to 0.9 eV too low.", "By this method a hole also traps itself in the perfect crystal, by 0.51 eV, so no more than the rest of its depth binds it to the defect.", "O₂ is taken as no richer than at 1000 K and 1 bar, and all else is at 0 K. With the Fermi level less than 1.51 eV below the conduction-band bottom its energy is below zero, so it would form until it had pushed the Fermi level back.", "By this method, the last hole at a charge of +1 is bound hardly more deeply, if at all, than one that traps itself in the perfect crystal, which gains 0.51 eV with its self-interaction avoided. So it may belong or pass to the host, and that charge may not be stable. The charge 0 is stable by only 0.04 eV, which is within this method's error, so it may not be stable at all. This Al has no valence electron left to give once the defect's charge is −1, so at +1 the further holes are on the host's atoms. Only the nearest neighbours are listed, so longer bonds may be left out. In such a compound of Ti, HSE06's gap may be too wide as well as too narrow, and the levels' depths err with it. The edges' error also passes into the formation energies of charged states, and of those with a shallow or localised carrier.", "With two or more holes, this defect may have a lower structure than the search found, since two O atoms can then bond, and not every pair was tried. So the values that this is likeliest to change aren't given, and the others are for the structures that were found."]}, "run_times": {"this_property": ["Our DFT code, r²SCAN single point (12 atoms, 75 k-points): 7 s on 4 vCPUs (Intel Xeon).", "Our DFT code, HSE06 single point with band energies (12 atoms, 4×4×4 k-mesh, bands at 3 k-points): 39 s on 16 vCPUs (AMD EPYC).", "Our DFT code, r²SCAN single point with band energies (12 atoms, 147 k-points, bands at 4 k-points): 9 s on 4 vCPUs (AMD EPYC).", "Our DFT code, r²SCAN DFPT Γ-point phonons, permittivity and Born charges with their ground state (12 atoms, 75 k-points, further k-points of its own for the field's response): 19 s on 16 vCPUs (AMD EPYC).", "pydefect, finite-size charge corrections, 19 runs: 2 to 5 s each on 4 vCPUs (AMD EPYC), summing to 63 s.", "Our DFT code, r²SCAN single point, 4 runs (96 atoms, 1 k-point): from 47 s (charged cell) to 91 s on 4 vCPUs (Intel Xeon), summing to 4.4 min.", "Our DFT code, r²SCAN single point with band energies (12 atoms, 147 k-points, bands at 18 k-points): 8 s on 4 vCPUs (Intel Xeon).", "Its runs, timed or not, include those on the perfect crystal, and any on an element, but not those behind its hull of competing phases."]}}